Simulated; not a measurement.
{"formula": "C34H20N2O8", "space_group": "P-1", "property": "effective masses", "method": {"name": "r²SCAN+rVV10 without spin–orbit coupling or phonons, as the bare bands' conductivity masses, averaged over each edge's carriers at 300 K", "program": "The DFT code and BoltzTraP2 26.3.1"}, "notes": ["A carrier's mass is the harmonic mean over directions.", "The distance to the next band is the least at one k-point, among the states within 0.1 eV of the edge.", "A density-of-states mass gives the effective density of states at 300 K, and can lie under the conductivity mass where a band isn't parabolic.", "Values are capped at 50 mₑ. A heavier mass is only rough, and the interpolation's noise can make it far too light.", "Coordinates of k are in the reciprocal axes of the conventional cell."], "caution": "The crystal's structure or ground state is in some doubt; see the notes after the results.", "structure": {"cell": {"a": 7.184, "b": 8.675, "c": 10.739, "alpha": 79.06, "beta": 76.64, "gamma": 77.04}, "sites": [["C", "2i", 0.0441, 0.4214, 0.2501], ["C", "2i", 0.0415, 0.468, 0.3764], ["C", "2i", 0.0112, 0.1414, 0.8081], ["C", "2i", 0.055, 0.9655, 0.37], ["C", "2i", 0.1095, 0.9315, 0.2399], ["C", "2i", 0.1209, 0.0751, 0.551], ["C", "2i", 0.1292, 0.5643, 0.5384], ["C", "2i", 0.1757, 0.0418, 0.4173], ["C", "2i", 0.1773, 0.5332, 0.4119], ["C", "2i", 0.1702, 0.7134, 0.8277], ["C", "2i", 0.1815, 0.1779, 0.731], ["C", "2i", 0.2373, 0.6356, 0.6078], ["C", "2i", 0.2361, 0.1445, 0.6036], ["C", "2i", 0.281, 0.9752, 0.1601], ["C", "2i", 0.3411, 0.0843, 0.3341], ["C", "2i", 0.3249, 0.6103, 0.8972], ["C", "2i", 0.3932, 0.0507, 0.2069], ["H", "2i", -0.0341, 0.1677, 0.9065], ["H", "2i", 0.0365, 0.7405, 0.8992], ["H", "2i", 0.217, 0.8264, 0.7834], ["H", "2i", 0.3205, 0.9488, 0.0617], ["H", "2i", 0.3099, 0.5576, 0.3461], ["H", "2i", 0.275, 0.233, 0.768], ["H", "2i", 0.3714, 0.1749, 0.5465], ["H", "2i", 0.4331, 0.1453, 0.3667], ["H", "2i", 0.4559, 0.6169, 0.0357], ["H", "2i", 0.5228, 0.0864, 0.1449], ["O", "2i", 0.1623, 0.4319, 0.15], ["O", "2i", 0.3598, 0.6854, 0.981], ["O", "2i", 0.3895, 0.6834, 0.569], ["O", "2i", 0.404, 0.4749, 0.8755], ["N", "2i", 0.1257, 0.6406, 0.7321]], "relaxed_in": "r²SCAN+rVV10", "starting_structure": "a measured one from the Crystallography Open Database"}, "values": {"electron_mass_mₑ": 17, "electron_masses_by_direction_mₑ": {"at 5° from [110]": 10, "at 6° from [1−10]": 13, "normal to the ab plane": "over 50"}, "electron_density_of_states_mass_mₑ": 8.6, "effective_density_of_conduction_states_at_300_K_per_cm3": 6.3e+20, "conduction_bottom_at": "zone-boundary point k = (0, 0.5, 0)", "distance_to_the_next_conduction_band_eV": 0.72, "hole_mass_mₑ": 4.2, "hole_masses_by_direction_mₑ": {"at 2° from a": 1.6, "at 12° from the normal to the ac plane": 13, "at 4° from the normal to the ab plane": 50}, "hole_density_of_states_mass_mₑ": 5.3, "effective_density_of_valence_states_at_300_K_per_cm3": 3e+20, "valence_top_at": "zone-boundary point k = (0.5, 0.5, 0)", "distance_to_the_next_valence_band_eV": 1.39}, "ground_state": {"method": "r²SCAN+rVV10", "program": "dft", "energy_above_hull_meV_per_atom": 193, "magnetic_order": "none"}, "notes_on_the_results": {"notes": ["Electrons, whose edge lies at the zone-boundary point k = (0, 0.5, 0): 10.2 mₑ at 5° from [110], 13.4 at 6° from [1−10] and 310 normal to the ab plane, with a harmonic mean of 17.0. Their density-of-states mass, with all bands and valleys, is 8.58 mₑ. At the edge's own wavevector, the next band lies 0.76 eV higher. Among the states within 0.1 eV of the edge, that vertical distance falls to about 0.72 eV.", "The remaining notes are on the crystal's structure and ground state.", "Its volume ends 6% smaller than in the measured structure from which it began. The calculation leaves out thermal and zero-point expansion.", "In our tests on crystals of molecules, so narrow a gap in r²SCAN+rVV10 was typically 25 to 40% narrower than HSE06's, which may itself be too narrow."], "on_the_method": {"known_error": "We have no test on crystals of molecules or on bands as narrow as its electrons' and holes', whose masses depend strongly on the functional, and whose real carriers often hop as small polarons."}}, "run_times": {"this_property": ["r²SCAN+rVV10 single point with band energies, 5 runs (64 atoms, 48 k-points): from 22 s (bands at 50 k-points) to 2.0 min (bands at 320 k-points) on 16 vCPUs (Intel Xeon), summing to 6.1 min.", "BoltzTraP2, band interpolation and Boltzmann transport (64 atoms, 2 bands, 351 irreducible k-points): 4 s on 4 vCPUs (AMD EPYC).", "Together these used 98 vCPU-minutes."]}}